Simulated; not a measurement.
{"formula": "Sr3InRhO6", "space_group": "R-3c", "property": "Seebeck coefficient against doping and temperature", "of": {"carriers": "holes"}, "method": {"name": "Boltzmann equation at a constant relaxation time, on HSE06's bands with spin–orbit coupling, as our own script fitted them to its levels and r²SCAN's", "program": "The DFT code and BoltzTraP2 26.3.1"}, "notes": ["BoltzTraP2 interpolated the bands from 129 k-points that symmetry leaves distinct, and misses further points near the edges by about 1 meV.", "Each mass is that of one parabolic band with as many holes and the same conductivity or Seebeck coefficient.", "The values without an axis are for grains of all orientations side by side.", "While one sign of carrier conducts, the coefficient depends on how the relaxation time changes with energy, and not on its length. The second set of values has scattering in proportion to the density of states, which in doped crystals missed measurements by more, nearly always falling short, and sometimes had the wrong sign.", "Doping only moves the Fermi level in the static crystal's bands, which is crude at 10²¹ per cm³. Phonon drag and polarons are left out, and whether the crystal can be so doped or so heated isn't calculated.", "The remaining notes are on the crystal's structure and ground state.", "The gap of an oxide of Zn, Cd, In or tetravalent Sn in r²SCAN is often half the real one."], "caution": "Some of these results are doubtful; see the notes after them.", "structure": {"cell": {"a": 9.631, "c": 11.425}, "sites": [["Sr", "18e", 0.3694, 0, 0.25], ["In", "6a", 0, 0, 0.25], ["Rh", "6b", 0, 0, 0], ["O", "36f", 0.0206, 0.1748, 0.385]], "relaxed_in": "r²SCAN", "starting_structure": "a calculated one from the Materials Project"}, "values": {"net_doping_per_cm3": [1e+18, 1e+19, 1e+20, 1e+21], "seebeck_coefficient_microvolt_per_K": {"300 K": [735, 536, 339, 147], "600 K": [783, 584, 386, 185], "900 K": [811, 613, 414, 215]}, "seebeck_coefficient_with_scattering_by_density_of_states_microvolt_per_K": {"300 K": [688, 490, 296, 132], "600 K": [767, 569, 371, 176], "900 K": [800, 602, 404, 206]}, "seebeck_coefficient_by_axis_microvolt_per_K": {"a": {"300 K": [677, 479, 280, 80], "600 K": [743, 545, 347, 152], "900 K": [800, 602, 404, 212]}, "c": {"300 K": [750, 552, 354, 159], "600 K": [789, 591, 392, 190], "900 K": [813, 614, 416, 215]}}, "conductivity_over_relaxation_time_1e18_per_ohm_m_s": {"300 K": [0.0076, 0.076, 0.75, 6.6], "600 K": [0.0053, 0.053, 0.52, 4.8], "900 K": [0.0039, 0.039, 0.39, 3.6]}, "conductivity_over_relaxation_time_by_axis_1e18_per_ohm_m_s": {"a": {"300 K": [0.0024, 0.024, 0.23, 1.5], "600 K": [0.0011, 0.011, 0.11, 0.85], "900 K": [0.00072, 0.0072, 0.071, 0.62]}, "c": {"300 K": [0.018, 0.18, 1.8, 17], "600 K": [0.014, 0.14, 1.4, 13], "900 K": [0.01, 0.1, 1.0, 9.5]}}, "fermi_level_below_the_valence_band_top_eV": {"300 K": [-0.16, -0.1, -0.04, 0.03], "600 K": [-0.38, -0.26, -0.14, -0.01], "900 K": [-0.61, -0.43, -0.25, -0.06]}, "conductivity_mass_in_electron_masses": {"300 K": [3.7, 3.7, 3.8, 4.2], "600 K": [5.3, 5.3, 5.4, 5.9], "900 K": [7.2, 7.2, 7.3, 7.9]}, "seebeck_mass_in_electron_masses": {"300 K": [6.5, 6.5, 6.4, 5.9], "600 K": [4.7, 4.7, 4.7, 4.2], "900 K": [3.9, 3.9, 3.9, 3.6]}, "highest_power_factor_over_relaxation_time_1e10_W_per_m_K2_s": {"300 K": 15, "600 K": 16, "900 K": 16}, "doping_at_that_power_factor_per_cm3": {"300 K": 7e+20, "600 K": 9e+20, "900 K": 1e+21}, "seebeck_coefficient_at_that_power_factor_microvolt_per_K": {"300 K": 178, "600 K": 195, "900 K": 215}, "gap_of_these_bands_eV": 3.29}, "ground_state": {"method": "r²SCAN", "program": "dft", "energy_above_hull_meV_per_atom": 0, "magnetic_order": "none"}, "notes_on_the_results": {"notes": ["The bands are r²SCAN's, corrected by a fit to HSE06's own levels at 36 k-points. Near the edges the fit misses a point that is left out of it by about 2 meV, on average.", "The bands have a gap of 3.29 eV, against a gap of 2.14 eV in r²SCAN with spin–orbit coupling.", "Within 0.3 eV of their top, the valence bands have maxima at the zone-boundary point k = (0.5, 0.5, 0) (3 valleys), at Γ (one valley, 0.18 eV lower) and at Γ (one valley, 0.22 eV lower). Here k is in the reciprocal axes of the conventional cell. Valleys with a barrier of under 15 meV between them count as one.", "The highest power factor is sought among the dopings of 10¹⁷ to 10²¹ per cm³ that give the coefficient the carriers' own sign, and leave the Fermi level within 0.5 eV of the gap. At 900 K it is still rising at one of those limits."], "on_the_method": {"known_error": "In our only tests with gaps over 1 eV in r²SCAN, on three oxides and TiCoSb, whose gaps reach 2.2 eV, it fell short of all 14 measured coefficients, typically by a third."}}, "run_times": {"this_property": ["r²SCAN+SOC single point with band energies, 6 runs (22 atoms, 32 k-points): from 16 s (bands at 7 k-points) to 56 s (bands at 58 k-points) on 16 vCPUs (AMD EPYC), summing to 3.2 min.", "Gaussian-process model of a hybrid's correction to the bands, 3 runs: 1 s each on 4 vCPUs (Intel Xeon), summing to 3 s.", "HSE06+SOC single point with band energies, 5 runs (22 atoms, 3×3×3 k-mesh, bands at 6 k-points, light settings): 2.0 to 2.3 min each on 32 vCPUs (AMD EPYC), summing to 11 min.", "BoltzTraP2, band interpolation and Boltzmann transport (22 atoms, 11 bands, 129 irreducible k-points): 4 s on 4 vCPUs (Intel Xeon).", "BoltzTraP2, band interpolation and search for valleys (22 atoms, 11 bands, 129 irreducible k-points): 2 s on 4 vCPUs (Intel Xeon).", "Together these used 6.7 vCPU-hours."]}}